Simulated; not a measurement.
{"formula": "La7Pd3", "space_group": "P6_3mc", "property": "surface energy and work function", "of": {"face": "(1 0 -1 1)", "terminations": ["La (out of 3 La), with LaPd2 at 1.90 Å beneath it as cut", "Pd, with 2 La (out of 3 La) at 0.25 Å and 2 La at 0.45 Å beneath it as cut"]}, "method": {"name": "r²SCAN on a slab", "program": "dft", "known_error": "In our r²SCAN tests, work functions were 0.2 eV too low on average and up to 0.7 (37 faces of 16 crystals), and five elements' mean surface energies within 21% of measurement; compounds' are untested."}, "notes": ["The surface stress is rough: in our test on one face of a metal, it went from 0.8 to 1.9 N/m with the mesh and the thickness.", "The cut isn't flat, but goes round some atoms.", "The cut breaks 23.4 La–La (3.57 to 4.04 Å) and 13.0 La–Pd (2.96 to 3.79 Å) bonds per nm², for the two new faces together.", "The slab's two sides differ, so its energy and stress are their means, and any pair of numbers is in the order of the terminations.", "The slab is bare and stoichiometric. A learned potential (PET-OMat) chose its cut and starting positions, from which r²SCAN relaxed it, with its middle held. A reconstruction may have been missed, and no other thickness was tried."], "values": {"mean_surface_energy_J_per_m2": 0.91, "work_function_eV": [2.62, 2.79], "mean_tensile_surface_stress_averaged_over_directions_N_per_m": 0.6, "outer_atoms_move_out_from_slab_middle_A": [{"La": -0.4}, {"Pd": -0.54}]}, "structure": {"cell": {"a": 10.355, "c": 6.633}, "sites": [["La", "2b", "1/3", "2/3", 0], ["La", "6c", 0.1253, 0.8747, 0.215], ["La", "6c", 0.4634, 0.5366, 0.5159], ["Pd", "6c", 0.1883, 0.8117, 0.7599]], "relaxed_in": "r²SCAN", "starting_structure": "a calculated one from the Materials Project", "slab": {"atoms": 40, "thickness_A": 10.7, "surface_cell": {"a": 10.35, "b": 12.3, "gamma": 65.1}}}, "ground_state": {"method": "r²SCAN", "program": "dft", "energy_above_hull_meV_per_atom": 0, "magnetic_order": "none"}, "notes_on_the_results": {"notes": ["Another cut of this face gives 0.9 J/m², as the mean of its two sides."]}, "run_times": {"this_property": ["The learned potential PET-OMat, first guess at the structure, which DFT may not use (20 atoms): 13 s on 4 vCPUs (AMD EPYC).", "The learned potential PET-OMat, screening and relaxations of candidate slabs, 3 runs (at most 112 atoms): from 81 s (1 face) to 3.3 min (11 faces) on 16 vCPUs (AMD EPYC), summing to 6.8 min.", "r²SCAN relaxation in a fixed cell, 5 runs (40 atoms, cell with vacuum): from 77 s (16 k-points, 6 steps) to 3.4 min (24 k-points, 7 steps) on 16 vCPUs (AMD EPYC), summing to 11 min.", "r²SCAN single point, 8 runs: from 50 s (20 atoms, 360 k-points) to 3.0 min (40 atoms, 36 k-points, cell with vacuum) on 16 vCPUs (AMD EPYC), summing to 16 min.", "Together these used 9.0 vCPU-hours.", "These runs were for 5 cuts of its faces together."]}}